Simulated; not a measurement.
{"material": "amorphous Ta₀.₆Al₀.₄O₂.₁ on 4H-SiC", "family": "amorphous insulators on GaN and silicon carbide", "design": {"channel": "4H-SiC", "host": "Ta", "guest": "Al", "share": 0.4, "nitrogen": 0}, "what": "one periodic stack of amorphous Ta₀.₆Al₀.₄O₂.₁ and 4H-SiC(0001), with two interfaces", "formula": "Al12Ta18C120H24O75Si120", "method": "Quenched from the melt with the learned potential PET-MAD, and partly relaxed in r²SCAN with the channel's inner planes held. The barriers use this stack's line-up, HSE06 edges for the channel, and dielectric-dependent PBE0 edges for the vibrating glass. The channel is two mirrored halves, whose backs are capped with hydrogen and face each other across a gap.", "check_against_measurements": {"summary": "Barriers for holes were compared with 18 photoemission values from three groups, mostly of simple oxides on GaN. A change of insulator within one group's values was 0.63 eV off, against 1.03 eV for predicting no change, but among the metal oxides alone it was hardly better than predicting no change. Barriers for electrons failed the same check (1.6 eV off, no better than no change), and oxynitrides, the interface's own dipole and the other properties are unchecked.", "properties": {"barrier for holes": {"bar": "missed, with an error in a change of 0.63 eV, where 0.5 was allowed and predicting no change gives 1.03", "least_change_taken_as_resolved": "0.65 eV"}}, "failed": {"barrier for electrons": "an error in a change of 1.63 eV, against a bar of 0.50 and 1.60 for predicting no change"}}, "caveats": ["The hybrid's gaps of these glasses can miss those of real films by about 2 eV either way. Silica's is 9.9 eV against a measured 8.9 (Afanas'ev and Stesmans, 2000), and MgO's barriers on GaN are 2.3 eV for holes and 0.1 for electrons, against a measured 1.2 and 2.8 (Supardan and colleagues, 2019)."], "caution": "Some of these results are doubtful; see the notes after them.", "quench_ps": 14.1, "barriers_ev": {"electrons": 0.981, "holes": 2.247}, "r2scan_gap_at_one_k_point_ev": 2.686, "largest_force_left_ev_angstrom": 0.242, "structure_from_learned_potential": {"lattice_angstrom": [[9.228, 5.328, 0.0], [-9.228, 5.328, 0.0], [0.0, 0.0, 45.096]], "sites_fractional": [["Si", 0.0034, 0.5023, 0.6086], ["Si", 0.1697, 0.8327, 0.6064], ["Si", 0.0011, 0.0014, 0.6076], ["Si", 0.1701, 0.338, 0.6075], ["Si", 0.3359, 0.6687, 0.6075], ["Si", 0.3346, 0.1655, 0.6068], ["Si", 0.5028, 0.4958, 0.609], ["Si", 0.6752, 0.834, 0.6094], ["Si", 0.5015, 0.9996, 0.6071], ["Si", 0.6677, 0.3326, 0.6073], ["Si", 0.8378, 0.6693, 0.6085], ["Si", 0.8293, 0.1654, 0.6073], ["C", 0.1685, 0.6659, 0.593], ["C", 0.3351, 0.9996, 0.5934], ["C", 0.1688, 0.169, 0.5945], ["C", 0.3387, 0.5024, 0.5942], ["C", 0.5053, 0.8339, 0.5947], ["C", 0.501, 0.3319, 0.5932], ["C", 0.6685, 0.6645, 0.5949], ["C", 0.8353, 0.0019, 0.5936], ["C", 0.6654, 0.1662, 0.593], ["C", 0.836, 0.5009, 0.5947], ["C", 0.0032, 0.8352, 0.5936], ["C", 0.9996, 0.3334, 0.5947], ["Si", 0.1666, 0.6662, 0.5516], ["Si", 0.3337, 0.0, 0.5515], ["Si", 0.1668, 0.1671, 0.5521], ["Si", 0.3348, 0.5007, 0.5521], ["Si", 0.5013, 0.8334, 0.5523], ["Si", 0.5002, 0.3333, 0.5517], ["Si", 0.6667, 0.6661, 0.5525], ["Si", 0.8333, 0.0002, 0.552], ["Si", 0.6661, 0.1664, 0.5515], ["Si", 0.8339, 0.5004, 0.5523], ["Si", 0.0002, 0.8334, 0.5519], ["Si", 0.9997, 0.3334, 0.5522], ["C", 0.1667, 0.5, 0.538], ["C", 0.3333, 0.8333, 0.538], ["C", 0.1667, 1.0, 0.538], ["C", 0.3333, 0.3333, 0.538], ["C", 0.5, 0.6667, 0.538], ["C", 0.5, 0.1667, 0.538], ["C", 0.6667, 0.5, 0.538], ["C", 0.8333, 0.8333, 0.538], ["C", 0.6667, 1.0, 0.538], ["C", 0.8333, 0.3333, 0.538], ["C", 0.0, 0.6667, 0.538], ["C", 0.0, 0.1667, 0.538], ["Si", 0.1667, 0.5, 0.496], ["Si", 0.3333, 0.8333, 0.496], ["Si", 0.1667, 1.0, 0.496], ["Si", 0.3333, 0.3333, 0.496], ["Si", 0.5, 0.6667, 0.496], ["Si", 0.5, 0.1667, 0.496], ["Si", 0.6667, 0.5, 0.496], ["Si", 0.8333, 0.8333, 0.496], ["Si", 0.6667, 1.0, 0.496], ["Si", 0.8333, 0.3333, 0.496], ["Si", 0.0, 0.6667, 0.496], ["Si", 0.0, 0.1667, 0.496], ["C", 0.1667, 0.6667, 0.482], ["C", 0.3333, 0.0, 0.482], ["C", 0.1667, 0.1667, 0.482], ["C", 0.3333, 0.5, 0.482], ["C", 0.5, 0.8333, 0.482], ["C", 0.5, 0.3333, 0.482], ["C", 0.6667, 0.6667, 0.482], ["C", 0.8333, 0.0, 0.482], ["C", 0.6667, 0.1667, 0.482], ["C", 0.8333, 0.5, 0.482], ["C", 0.0, 0.8333, 0.482], ["C", 0.0, 0.3333, 0.482], ["Si", 0.1667, 0.6667, 0.4402], ["Si", 0.3333, 0.0, 0.4402], ["Si", 0.1667, 0.1667, 0.4402], ["Si", 0.3333, 0.5, 0.4402], ["Si", 0.5, 0.8333, 0.4402], ["Si", 0.5, 0.3333, 0.4402], ["Si", 0.6667, 0.6667, 0.4402], ["Si", 0.8333, 0.0, 0.4402], ["Si", 0.6667, 0.1667, 0.4402], ["Si", 0.8333, 0.5, 0.4402], ["Si", 0.0, 0.8333, 0.4402], ["Si", 0.0, 0.3333, 0.4402], ["C", 1.0, 0.5, 0.4263], ["C", 0.1667, 0.8333, 0.4263], ["C", 0.0, 0.0, 0.4263], ["C", 0.1667, 0.3333, 0.4263], ["C", 0.3333, 0.6667, 0.4263], ["C", 0.3333, 0.1667, 0.4263], ["C", 0.5, 0.5, 0.4263], ["C", 0.6667, 0.8333, 0.4263], ["C", 0.5, 1.0, 0.4263], ["C", 0.6667, 0.3333, 0.4263], ["C", 0.8333, 0.6667, 0.4263], ["C", 0.8333, 0.1667, 0.4263], ["Si", 1.0, 0.5, 0.3843], ["Si", 0.1667, 0.8333, 0.3843], ["Si", 0.0, 0.0, 0.3843], ["Si", 0.1667, 0.3333, 0.3843], ["Si", 0.3333, 0.6667, 0.3843], ["Si", 0.3333, 0.1667, 0.3843], ["Si", 0.5, 0.5, 0.3843], ["Si", 0.6667, 0.8333, 0.3843], ["Si", 0.5, 1.0, 0.3843], ["Si", 0.6667, 0.3333, 0.3843], ["Si", 0.8333, 0.6667, 0.3843], ["Si", 0.8333, 0.1667, 0.3843], ["C", 0.1667, 0.6667, 0.3704], ["C", 0.3333, 0.0, 0.3704], ["C", 0.1667, 0.1667, 0.3704], ["C", 0.3333, 0.5, 0.3704], ["C", 0.5, 0.8333, 0.3704], ["C", 0.5, 0.3333, 0.3704], ["C", 0.6667, 0.6667, 0.3704], ["C", 0.8333, 0.0, 0.3704], ["C", 0.6667, 0.1667, 0.3704], ["C", 0.8333, 0.5, 0.3704], ["C", 0.0, 0.8333, 0.3704], ["C", 0.0, 0.3333, 0.3704], ["H", 0.1667, 0.6667, 0.3466], ["H", 0.3333, 0.0, 0.3466], ["H", 0.1667, 0.1667, 0.3466], ["H", 0.3333, 0.5, 0.3466], ["H", 0.5, 0.8333, 0.3466], ["H", 0.5, 0.3333, 0.3466], ["H", 0.6667, 0.6667, 0.3466], ["H", 0.8333, 0.0, 0.3466], ["H", 0.6667, 0.1667, 0.3466], ["H", 0.8333, 0.5, 0.3466], ["H", 0.0, 0.8333, 0.3466], ["H", 0.0, 0.3333, 0.3466], ["Si", 0.0001, 0.5065, 0.9997], ["Si", 0.1695, 0.8396, 0.9995], ["Si", 0.0026, 0.0058, 0.0], ["Si", 0.1616, 0.3346, 0.9998], ["Si", 0.3401, 0.6718, 0.9979], ["Si", 0.3339, 0.1677, 0.0017], ["Si", 0.4945, 0.4971, 0.9998], ["Si", 0.6679, 0.8416, 0.0019], ["Si", 0.5005, 0.0008, 0.0006], ["Si", 0.669, 0.3373, 0.9996], ["Si", 0.8307, 0.6795, 0.997], ["Si", 0.8334, 0.1729, 0.9994], ["C", 0.1698, 0.671, 0.012], ["C", 0.3351, 0.0021, 0.0147], ["C", 0.1681, 0.1705, 0.0142], ["C", 0.3305, 0.5016, 0.0132], ["C", 0.5001, 0.8367, 0.0149], ["C", 0.5015, 0.3348, 0.0141], ["C", 0.6623, 0.6687, 0.0132], ["C", 0.837, 0.0073, 0.0142], ["C", 0.6663, 0.169, 0.0137], ["C", 0.8335, 0.5092, 0.0124], ["C", 0.0009, 0.8374, 0.0131], ["C", 0.9977, 0.3386, 0.0141], ["Si", 0.1674, 0.6672, 0.055], ["Si", 0.3336, 0.0001, 0.0561], ["Si", 0.1667, 0.1672, 0.0559], ["Si", 0.3328, 0.5006, 0.0553], ["Si", 0.4996, 0.8336, 0.0562], ["Si", 0.5006, 0.3336, 0.0559], ["Si", 0.6659, 0.6665, 0.0554], ["Si", 0.8343, 0.0018, 0.0559], ["Si", 0.6667, 0.1669, 0.0557], ["Si", 0.8334, 0.5023, 0.055], ["Si", 0.9999, 0.8336, 0.0553], ["Si", 0.9994, 0.3343, 0.0558], ["C", 0.1667, 0.5, 0.0697], ["C", 0.3333, 0.8333, 0.0697], ["C", 0.1667, 1.0, 0.0697], ["C", 0.3333, 0.3333, 0.0697], ["C", 0.5, 0.6667, 0.0697], ["C", 0.5, 0.1667, 0.0697], ["C", 0.6667, 0.5, 0.0697], ["C", 0.8333, 0.8333, 0.0697], ["C", 0.6667, 1.0, 0.0697], ["C", 0.8333, 0.3333, 0.0697], ["C", 0.0, 0.6667, 0.0697], ["C", 0.0, 0.1667, 0.0697], ["Si", 0.1667, 0.5, 0.1117], ["Si", 0.3333, 0.8333, 0.1117], ["Si", 0.1667, 1.0, 0.1117], ["Si", 0.3333, 0.3333, 0.1117], ["Si", 0.5, 0.6667, 0.1117], ["Si", 0.5, 0.1667, 0.1117], ["Si", 0.6667, 0.5, 0.1117], ["Si", 0.8333, 0.8333, 0.1117], ["Si", 0.6667, 1.0, 0.1117], ["Si", 0.8333, 0.3333, 0.1117], ["Si", 0.0, 0.6667, 0.1117], ["Si", 0.0, 0.1667, 0.1117], ["C", 0.1667, 0.6667, 0.1257], ["C", 0.3333, 0.0, 0.1257], ["C", 0.1667, 0.1667, 0.1257], ["C", 0.3333, 0.5, 0.1257], ["C", 0.5, 0.8333, 0.1257], ["C", 0.5, 0.3333, 0.1257], ["C", 0.6667, 0.6667, 0.1257], ["C", 0.8333, 0.0, 0.1257], ["C", 0.6667, 0.1667, 0.1257], ["C", 0.8333, 0.5, 0.1257], ["C", 0.0, 0.8333, 0.1257], ["C", 0.0, 0.3333, 0.1257], ["Si", 0.1667, 0.6667, 0.1675], ["Si", 0.3333, 0.0, 0.1675], ["Si", 0.1667, 0.1667, 0.1675], ["Si", 0.3333, 0.5, 0.1675], ["Si", 0.5, 0.8333, 0.1675], ["Si", 0.5, 0.3333, 0.1675], ["Si", 0.6667, 0.6667, 0.1675], ["Si", 0.8333, 0.0, 0.1675], ["Si", 0.6667, 0.1667, 0.1675], ["Si", 0.8333, 0.5, 0.1675], ["Si", 0.0, 0.8333, 0.1675], ["Si", 0.0, 0.3333, 0.1675], ["C", 1.0, 0.5, 0.1813], ["C", 0.1667, 0.8333, 0.1813], ["C", 0.0, 0.0, 0.1813], ["C", 0.1667, 0.3333, 0.1813], ["C", 0.3333, 0.6667, 0.1813], ["C", 0.3333, 0.1667, 0.1813], ["C", 0.5, 0.5, 0.1813], ["C", 0.6667, 0.8333, 0.1813], ["C", 0.5, 1.0, 0.1813], ["C", 0.6667, 0.3333, 0.1813], ["C", 0.8333, 0.6667, 0.1813], ["C", 0.8333, 0.1667, 0.1813], ["Si", 1.0, 0.5, 0.2233], ["Si", 0.1667, 0.8333, 0.2233], ["Si", 0.0, 0.0, 0.2233], ["Si", 0.1667, 0.3333, 0.2233], ["Si", 0.3333, 0.6667, 0.2233], ["Si", 0.3333, 0.1667, 0.2233], ["Si", 0.5, 0.5, 0.2233], ["Si", 0.6667, 0.8333, 0.2233], ["Si", 0.5, 1.0, 0.2233], ["Si", 0.6667, 0.3333, 0.2233], ["Si", 0.8333, 0.6667, 0.2233], ["Si", 0.8333, 0.1667, 0.2233], ["C", 0.1667, 0.6667, 0.2373], ["C", 0.3333, 0.0, 0.2373], ["C", 0.1667, 0.1667, 0.2373], ["C", 0.3333, 0.5, 0.2373], ["C", 0.5, 0.8333, 0.2373], ["C", 0.5, 0.3333, 0.2373], ["C", 0.6667, 0.6667, 0.2373], ["C", 0.8333, 0.0, 0.2373], ["C", 0.6667, 0.1667, 0.2373], ["C", 0.8333, 0.5, 0.2373], ["C", 0.0, 0.8333, 0.2373], ["C", 0.0, 0.3333, 0.2373], ["H", 0.1667, 0.6667, 0.261], ["H", 0.3333, 0.0, 0.261], ["H", 0.1667, 0.1667, 0.261], ["H", 0.3333, 0.5, 0.261], ["H", 0.5, 0.8333, 0.261], ["H", 0.5, 0.3333, 0.261], ["H", 0.6667, 0.6667, 0.261], ["H", 0.8333, 0.0, 0.261], ["H", 0.6667, 0.1667, 0.261], ["H", 0.8333, 0.5, 0.261], ["H", 0.0, 0.8333, 0.261], ["H", 0.0, 0.3333, 0.261], ["O", 0.3414, 0.7264, 0.8584], ["O", 0.1091, 0.7593, 0.8613], ["Al", 0.1288, 0.9368, 0.7182], ["Ta", 0.8688, 0.871, 0.6749], ["O", 0.5652, 0.0845, 0.7537], ["Al", 0.1949, 0.0513, 0.7833], ["O", 0.1384, 0.3171, 0.9646], ["O", 0.911, 0.5708, 0.8015], ["O", 0.842, 0.5127, 0.6915], ["O", 0.0526, 0.1017, 0.793], ["O", 0.0261, 0.0258, 0.7063], ["O", 0.5317, 0.3184, 0.8587], ["O", 0.5133, 0.8814, 0.6909], ["O", 0.0154, 0.5171, 0.6452], ["Ta", 0.4924, 0.3029, 0.6671], ["O", 0.9871, 0.5027, 0.9625], ["O", 0.7031, 0.8391, 0.6447], ["O", 0.3403, 0.1646, 0.6437], ["O", 0.6967, 0.7328, 0.6977], ["O", 0.1408, 0.8749, 0.7971], ["Ta", 0.8208, 0.4021, 0.7238], ["Al", 0.5136, 0.8271, 0.9416], ["O", 0.4941, 0.9862, 0.9633], ["Al", 0.0328, 0.2458, 0.7763], ["Ta", 0.8135, 0.8609, 0.9329], ["O", 0.2214, 0.9443, 0.904], ["O", 0.4737, 0.4644, 0.9642], ["O", 0.2287, 0.2521, 0.9176], ["Al", 0.9034, 0.0202, 0.82], ["O", 0.9051, 0.2813, 0.7922], ["Ta", 0.3076, 0.863, 0.8756], ["O", 0.3373, 0.1578, 0.965], ["O", 0.5005, 0.4651, 0.6454], ["O", 0.8328, 0.1919, 0.9627], ["O", 0.8582, 0.6839, 0.6446], ["Ta", 0.7132, 0.0486, 0.7641], ["Ta", 0.3468, 0.572, 0.7694], ["O", 0.1956, 0.3848, 0.7642], ["O", 0.673, 0.8679, 0.9661], ["O", 0.9943, 0.9962, 0.6434], ["Ta", 0.1916, 0.4932, 0.674], ["O", 0.9363, 0.1391, 0.85], ["Al", 0.2788, 0.6031, 0.8293], ["Al", 0.9631, 0.1541, 0.709], ["O", 0.5541, 0.1654, 0.6913], ["O", 0.3652, 0.713, 0.7419], ["Ta", 0.07, 0.6935, 0.7778], ["O", 0.5049, 0.5802, 0.7476], ["Ta", 0.5307, 0.7149, 0.717], ["O", 0.7423, 0.9872, 0.801], ["O", 0.4122, 0.5933, 0.8086], ["O", 0.5416, 0.4697, 0.9056], ["Ta", 0.8475, 0.3543, 0.9388], ["Ta", 0.9301, 0.7588, 0.8638], ["Al", 0.8406, 0.3845, 0.8098], ["O", 0.9697, 0.3242, 0.9086], ["Ta", 0.4165, 0.3312, 0.9315], ["O", 0.4251, 0.291, 0.7047], ["Al", 0.9796, 0.6469, 0.6686], ["O", 0.7721, 0.4098, 0.9076], ["O", 0.1921, 0.8647, 0.9635], ["O", 0.9987, 0.804, 0.6883], ["O", 0.9997, 0.0141, 0.9636], ["O", 0.4121, 0.8799, 0.9136], ["O", 0.2094, 0.639, 0.7946], ["O", 0.1796, 0.3641, 0.6433], ["O", 0.495, 0.9925, 0.6441], ["O", 0.1561, 0.4439, 0.8481], ["O", 0.3705, 0.689, 0.9625], ["Al", 0.6609, 0.4421, 0.8838], ["O", 0.8089, 0.0181, 0.6889], ["O", 0.6849, 0.3367, 0.9634], ["O", 0.2727, 0.0786, 0.7466], ["O", 0.9089, 0.8759, 0.8369], ["O", 0.976, 0.5105, 0.7486], ["O", 0.1828, 0.8293, 0.6428], ["O", 0.6438, 0.3461, 0.7406], ["O", 0.0596, 0.7903, 0.744], ["O", 0.8045, 0.2283, 0.7058], ["O", 0.2827, 0.9496, 0.6977], ["O", 0.3716, 0.5691, 0.6923], ["Ta", 0.4873, 0.1923, 0.8287], ["Ta", 0.3423, 0.0014, 0.9373], ["O", 0.6512, 0.2694, 0.806], ["O", 0.4657, 0.1873, 0.9189], ["O", 0.0824, 0.3373, 0.6985], ["O", 0.4244, 0.0142, 0.8498], ["Ta", 0.3232, 0.8403, 0.673], ["Al", 0.0622, 0.1755, 0.9385], ["Al", 0.4722, 0.179, 0.7309], ["O", 0.8617, 0.3669, 0.8487], ["O", 0.6333, 0.8045, 0.9161], ["O", 0.6572, 0.3231, 0.6435], ["O", 0.1642, 0.6591, 0.6878], ["Ta", 0.6702, 0.0814, 0.6764], ["O", 0.3263, 0.6734, 0.6438], ["O", 0.3375, 0.1766, 0.8063], ["O", 0.7961, 0.1605, 0.6431], ["Ta", 0.9839, 0.3152, 0.866], ["O", 0.912, 0.1448, 0.7469], ["O", 0.6567, 0.8849, 0.7424], ["O", 0.7752, 0.5793, 0.8592], ["O", 0.8231, 0.7168, 0.9619], ["O", 0.9125, 0.0485, 0.9172], ["O", 0.8954, 0.7939, 0.902]]}, "structure_after_r2scan": {"lattice_angstrom": [[9.228, 5.328, 0.0], [-9.228, 5.328, 0.0], [0.0, 0.0, 45.096]], "sites_fractional": [["Si", 0.9988, 0.4993, 0.6091], ["Si", 0.1689, 0.8317, 0.6066], ["Si", 0.9989, 0.9976, 0.608], ["Si", 0.1678, 0.3355, 0.6079], ["Si", 0.3328, 0.665, 0.608], ["Si", 0.3332, 0.1638, 0.6058], ["Si", 0.5008, 0.495, 0.6082], ["Si", 0.6724, 0.8312, 0.6095], ["Si", 0.4991, 0.996, 0.6074], ["Si", 0.6656, 0.3307, 0.6066], ["Si", 0.8344, 0.665, 0.6085], ["Si", 0.8266, 0.1622, 0.6081], ["C", 0.1658, 0.6634, 0.5936], ["C", 0.3341, 0.9979, 0.5932], ["C", 0.166, 0.1663, 0.5947], ["C", 0.3358, 0.5001, 0.5943], ["C", 0.5024, 0.8307, 0.5949], ["C", 0.4993, 0.3307, 0.5926], ["C", 0.6671, 0.6632, 0.5947], ["C", 0.8338, 0.9999, 0.5941], ["C", 0.6635, 0.1634, 0.5933], ["C", 0.8336, 0.4987, 0.5943], ["C", 0.001, 0.8319, 0.5941], ["C", 0.9972, 0.3311, 0.5954], ["Si", 0.1661, 0.6657, 0.552], ["Si", 0.3338, 0.9996, 0.5515], ["Si", 0.1661, 0.1667, 0.5521], ["Si", 0.3343, 0.5004, 0.5521], ["Si", 0.5008, 0.8326, 0.5524], ["Si", 0.5, 0.3332, 0.5514], ["Si", 0.6665, 0.6659, 0.5524], ["Si", 0.8332, 0.0, 0.5522], ["Si", 0.6658, 0.1657, 0.5517], ["Si", 0.8337, 0.5001, 0.5522], ["Si", 0.9999, 0.8328, 0.5521], ["Si", 0.9991, 0.3328, 0.5525], ["C", 0.1667, 0.5, 0.538], ["C", 0.3333, 0.8333, 0.538], ["C", 0.1667, 1.0, 0.538], ["C", 0.3333, 0.3333, 0.538], ["C", 0.5, 0.6667, 0.538], ["C", 0.5, 0.1667, 0.538], ["C", 0.6667, 0.5, 0.538], ["C", 0.8333, 0.8333, 0.538], ["C", 0.6667, 1.0, 0.538], ["C", 0.8333, 0.3333, 0.538], ["C", 0.0, 0.6667, 0.538], ["C", 0.0, 0.1667, 0.538], ["Si", 0.1667, 0.5, 0.496], ["Si", 0.3333, 0.8333, 0.496], ["Si", 0.1667, 1.0, 0.496], ["Si", 0.3333, 0.3333, 0.496], ["Si", 0.5, 0.6667, 0.496], ["Si", 0.5, 0.1667, 0.496], ["Si", 0.6667, 0.5, 0.496], ["Si", 0.8333, 0.8333, 0.496], ["Si", 0.6667, 1.0, 0.496], ["Si", 0.8333, 0.3333, 0.496], ["Si", 0.0, 0.6667, 0.496], ["Si", 0.0, 0.1667, 0.496], ["C", 0.1667, 0.6667, 0.482], ["C", 0.3333, 0.0, 0.482], ["C", 0.1667, 0.1667, 0.482], ["C", 0.3333, 0.5, 0.482], ["C", 0.5, 0.8333, 0.482], ["C", 0.5, 0.3333, 0.482], ["C", 0.6667, 0.6667, 0.482], ["C", 0.8333, 0.0, 0.482], ["C", 0.6667, 0.1667, 0.482], ["C", 0.8333, 0.5, 0.482], ["C", 0.0, 0.8333, 0.482], ["C", 0.0, 0.3333, 0.482], ["Si", 0.1667, 0.6667, 0.4402], ["Si", 0.3333, 0.0, 0.4402], ["Si", 0.1667, 0.1667, 0.4402], ["Si", 0.3333, 0.5, 0.4402], ["Si", 0.5, 0.8333, 0.4402], ["Si", 0.5, 0.3333, 0.4402], ["Si", 0.6667, 0.6667, 0.4402], ["Si", 0.8333, 0.0, 0.4402], ["Si", 0.6667, 0.1667, 0.4402], ["Si", 0.8333, 0.5, 0.4402], ["Si", 0.0, 0.8333, 0.4402], ["Si", 0.0, 0.3333, 0.4402], ["C", 1.0, 0.5, 0.4263], ["C", 0.1667, 0.8333, 0.4263], ["C", 0.0, 0.0, 0.4263], ["C", 0.1667, 0.3333, 0.4263], ["C", 0.3333, 0.6667, 0.4263], ["C", 0.3333, 0.1667, 0.4263], ["C", 0.5, 0.5, 0.4263], ["C", 0.6667, 0.8333, 0.4263], ["C", 0.5, 1.0, 0.4263], ["C", 0.6667, 0.3333, 0.4263], ["C", 0.8333, 0.6667, 0.4263], ["C", 0.8333, 0.1667, 0.4263], ["Si", 1.0, 0.5, 0.3843], ["Si", 0.1667, 0.8333, 0.3843], ["Si", 0.0, 0.0, 0.3843], ["Si", 0.1667, 0.3333, 0.3843], ["Si", 0.3333, 0.6667, 0.3843], ["Si", 0.3333, 0.1667, 0.3843], ["Si", 0.5, 0.5, 0.3843], ["Si", 0.6667, 0.8333, 0.3843], ["Si", 0.5, 1.0, 0.3843], ["Si", 0.6667, 0.3333, 0.3843], ["Si", 0.8333, 0.6667, 0.3843], ["Si", 0.8333, 0.1667, 0.3843], ["C", 0.1667, 0.6667, 0.3704], ["C", 0.3333, 0.0, 0.3704], ["C", 0.1667, 0.1667, 0.3704], ["C", 0.3333, 0.5, 0.3704], ["C", 0.5, 0.8333, 0.3704], ["C", 0.5, 0.3333, 0.3704], ["C", 0.6667, 0.6667, 0.3704], ["C", 0.8333, 0.0, 0.3704], ["C", 0.6667, 0.1667, 0.3704], ["C", 0.8333, 0.5, 0.3704], ["C", 0.0, 0.8333, 0.3704], ["C", 0.0, 0.3333, 0.3704], ["H", 0.1667, 0.6667, 0.3466], ["H", 0.3333, 0.0, 0.3466], ["H", 0.1667, 0.1667, 0.3466], ["H", 0.3333, 0.5, 0.3466], ["H", 0.5, 0.8333, 0.3466], ["H", 0.5, 0.3333, 0.3466], ["H", 0.6667, 0.6667, 0.3466], ["H", 0.8333, 0.0, 0.3466], ["H", 0.6667, 0.1667, 0.3466], ["H", 0.8333, 0.5, 0.3466], ["H", 0.0, 0.8333, 0.3466], ["H", 0.0, 0.3333, 0.3466], ["Si", 0.9986, 0.5045, 0.9993], ["Si", 0.168, 0.8381, 0.9994], ["Si", 0.9989, 0.0033, 0.9996], ["Si", 0.1663, 0.3329, 0.9996], ["Si", 0.3381, 0.6688, 0.9984], ["Si", 0.3299, 0.1648, 0.0014], ["Si", 0.4938, 0.4945, 0.9992], ["Si", 0.666, 0.8388, 0.0019], ["Si", 0.4994, 0.9992, 0.0005], ["Si", 0.6682, 0.3328, 0.0004], ["Si", 0.8298, 0.6764, 0.9975], ["Si", 0.8346, 0.1692, 0.0002], ["C", 0.1681, 0.6691, 0.0118], ["C", 0.3341, 0.001, 0.0144], ["C", 0.1654, 0.1673, 0.0144], ["C", 0.3313, 0.5, 0.0134], ["C", 0.4986, 0.8348, 0.0149], ["C", 0.5003, 0.3317, 0.0136], ["C", 0.6612, 0.6662, 0.013], ["C", 0.8346, 0.0036, 0.0146], ["C", 0.6667, 0.1657, 0.0138], ["C", 0.8324, 0.5063, 0.0125], ["C", 0.0001, 0.8362, 0.0128], ["C", 0.0004, 0.3374, 0.0133], ["Si", 0.1669, 0.6668, 0.0549], ["Si", 0.3335, 0.0, 0.056], ["Si", 0.1661, 0.1664, 0.0559], ["Si", 0.3329, 0.5001, 0.0553], ["Si", 0.4994, 0.8334, 0.0561], ["Si", 0.5002, 0.333, 0.0557], ["Si", 0.6653, 0.6659, 0.0553], ["Si", 0.8339, 0.0011, 0.0561], ["Si", 0.6665, 0.1658, 0.0558], ["Si", 0.8332, 0.5018, 0.0551], ["Si", 0.9999, 0.8337, 0.0552], ["Si", 0.0003, 0.3342, 0.0555], ["C", 0.1667, 0.5, 0.0697], ["C", 0.3333, 0.8333, 0.0697], ["C", 0.1667, 1.0, 0.0697], ["C", 0.3333, 0.3333, 0.0697], ["C", 0.5, 0.6667, 0.0697], ["C", 0.5, 0.1667, 0.0697], ["C", 0.6667, 0.5, 0.0697], ["C", 0.8333, 0.8333, 0.0697], ["C", 0.6667, 1.0, 0.0697], ["C", 0.8333, 0.3333, 0.0697], ["C", 0.0, 0.6667, 0.0697], ["C", 0.0, 0.1667, 0.0697], ["Si", 0.1667, 0.5, 0.1117], ["Si", 0.3333, 0.8333, 0.1117], ["Si", 0.1667, 1.0, 0.1117], ["Si", 0.3333, 0.3333, 0.1117], ["Si", 0.5, 0.6667, 0.1117], ["Si", 0.5, 0.1667, 0.1117], ["Si", 0.6667, 0.5, 0.1117], ["Si", 0.8333, 0.8333, 0.1117], ["Si", 0.6667, 1.0, 0.1117], ["Si", 0.8333, 0.3333, 0.1117], ["Si", 0.0, 0.6667, 0.1117], ["Si", 0.0, 0.1667, 0.1117], ["C", 0.1667, 0.6667, 0.1257], ["C", 0.3333, 0.0, 0.1257], ["C", 0.1667, 0.1667, 0.1257], ["C", 0.3333, 0.5, 0.1257], ["C", 0.5, 0.8333, 0.1257], ["C", 0.5, 0.3333, 0.1257], ["C", 0.6667, 0.6667, 0.1257], ["C", 0.8333, 0.0, 0.1257], ["C", 0.6667, 0.1667, 0.1257], ["C", 0.8333, 0.5, 0.1257], ["C", 0.0, 0.8333, 0.1257], ["C", 0.0, 0.3333, 0.1257], ["Si", 0.1667, 0.6667, 0.1675], ["Si", 0.3333, 0.0, 0.1675], ["Si", 0.1667, 0.1667, 0.1675], ["Si", 0.3333, 0.5, 0.1675], ["Si", 0.5, 0.8333, 0.1675], ["Si", 0.5, 0.3333, 0.1675], ["Si", 0.6667, 0.6667, 0.1675], ["Si", 0.8333, 0.0, 0.1675], ["Si", 0.6667, 0.1667, 0.1675], ["Si", 0.8333, 0.5, 0.1675], ["Si", 0.0, 0.8333, 0.1675], ["Si", 0.0, 0.3333, 0.1675], ["C", 1.0, 0.5, 0.1813], ["C", 0.1667, 0.8333, 0.1813], ["C", 0.0, 0.0, 0.1813], ["C", 0.1667, 0.3333, 0.1813], ["C", 0.3333, 0.6667, 0.1813], ["C", 0.3333, 0.1667, 0.1813], ["C", 0.5, 0.5, 0.1813], ["C", 0.6667, 0.8333, 0.1813], ["C", 0.5, 1.0, 0.1813], ["C", 0.6667, 0.3333, 0.1813], ["C", 0.8333, 0.6667, 0.1813], ["C", 0.8333, 0.1667, 0.1813], ["Si", 1.0, 0.5, 0.2233], ["Si", 0.1667, 0.8333, 0.2233], ["Si", 0.0, 0.0, 0.2233], ["Si", 0.1667, 0.3333, 0.2233], ["Si", 0.3333, 0.6667, 0.2233], ["Si", 0.3333, 0.1667, 0.2233], ["Si", 0.5, 0.5, 0.2233], ["Si", 0.6667, 0.8333, 0.2233], ["Si", 0.5, 1.0, 0.2233], ["Si", 0.6667, 0.3333, 0.2233], ["Si", 0.8333, 0.6667, 0.2233], ["Si", 0.8333, 0.1667, 0.2233], ["C", 0.1667, 0.6667, 0.2373], ["C", 0.3333, 0.0, 0.2373], ["C", 0.1667, 0.1667, 0.2373], ["C", 0.3333, 0.5, 0.2373], ["C", 0.5, 0.8333, 0.2373], ["C", 0.5, 0.3333, 0.2373], ["C", 0.6667, 0.6667, 0.2373], ["C", 0.8333, 0.0, 0.2373], ["C", 0.6667, 0.1667, 0.2373], ["C", 0.8333, 0.5, 0.2373], ["C", 0.0, 0.8333, 0.2373], ["C", 0.0, 0.3333, 0.2373], ["H", 0.1667, 0.6667, 0.261], ["H", 0.3333, 0.0, 0.261], ["H", 0.1667, 0.1667, 0.261], ["H", 0.3333, 0.5, 0.261], ["H", 0.5, 0.8333, 0.261], ["H", 0.5, 0.3333, 0.261], ["H", 0.6667, 0.6667, 0.261], ["H", 0.8333, 0.0, 0.261], ["H", 0.6667, 0.1667, 0.261], ["H", 0.8333, 0.5, 0.261], ["H", 0.0, 0.8333, 0.261], ["H", 0.0, 0.3333, 0.261], ["O", 0.3453, 0.7019, 0.8594], ["O", 0.0986, 0.7082, 0.8685], ["Al", 0.1078, 0.8933, 0.7195], ["Ta", 0.8624, 0.8553, 0.6748], ["O", 0.6095, 0.0686, 0.7732], ["Al", 0.2076, 0.0177, 0.7846], ["O", 0.1629, 0.3138, 0.9635], ["O", 0.9386, 0.5381, 0.8093], ["O", 0.806, 0.4734, 0.6951], ["O", 0.0727, 0.0689, 0.7951], ["O", 0.0137, 0.994, 0.7066], ["O", 0.5037, 0.2795, 0.86], ["O", 0.5079, 0.8723, 0.6923], ["O", 0.9995, 0.5075, 0.646], ["Ta", 0.4904, 0.3043, 0.6653], ["O", 0.983, 0.5004, 0.962], ["O", 0.698, 0.835, 0.6449], ["O", 0.3419, 0.164, 0.6426], ["O", 0.6884, 0.718, 0.6966], ["O", 0.1561, 0.8392, 0.798], ["Ta", 0.7679, 0.3529, 0.7276], ["Al", 0.5091, 0.8156, 0.9418], ["O", 0.492, 0.9862, 0.9631], ["Al", 0.0559, 0.2155, 0.7786], ["Ta", 0.8059, 0.8482, 0.933], ["O", 0.2237, 0.9313, 0.903], ["O", 0.4689, 0.4584, 0.9637], ["O", 0.1838, 0.2465, 0.9116], ["Al", 0.9351, 0.9885, 0.8243], ["O", 0.9264, 0.2398, 0.7975], ["Ta", 0.3031, 0.8322, 0.877], ["O", 0.3184, 0.1507, 0.9646], ["O", 0.4985, 0.4665, 0.6446], ["O", 0.8499, 0.1864, 0.9629], ["O", 0.8456, 0.6694, 0.6452], ["Ta", 0.7468, 0.0233, 0.7725], ["Ta", 0.361, 0.5483, 0.7715], ["O", 0.2168, 0.3572, 0.7665], ["O", 0.6689, 0.8646, 0.9661], ["O", 0.9911, 0.9835, 0.6441], ["Ta", 0.188, 0.4808, 0.6759], ["O", 0.9897, 0.1109, 0.8539], ["Al", 0.2992, 0.5708, 0.8324], ["Al", 0.9611, 0.1331, 0.7104], ["O", 0.547, 0.1608, 0.6898], ["O", 0.3672, 0.6916, 0.7457], ["Ta", 0.0745, 0.6541, 0.7808], ["O", 0.5171, 0.5672, 0.747], ["Ta", 0.5354, 0.7108, 0.7196], ["O", 0.7693, 0.9432, 0.8075], ["O", 0.4362, 0.5794, 0.8097], ["O", 0.5025, 0.4435, 0.9057], ["Ta", 0.8435, 0.3467, 0.9389], ["Ta", 0.9218, 0.7129, 0.8676], ["Al", 0.8793, 0.3512, 0.8188], ["O", 0.9771, 0.3071, 0.915], ["Ta", 0.3669, 0.319, 0.9323], ["O", 0.393, 0.275, 0.7007], ["Al", 0.9409, 0.6062, 0.6713], ["O", 0.75, 0.3769, 0.9075], ["O", 0.1879, 0.861, 0.9632], ["O", 0.9824, 0.7711, 0.6898], ["O", 0.9857, 0.0133, 0.9633], ["O", 0.4125, 0.8699, 0.9144], ["O", 0.2116, 0.5924, 0.797], ["O", 0.178, 0.3589, 0.6438], ["O", 0.4918, 0.9824, 0.6447], ["O", 0.2127, 0.411, 0.8534], ["O", 0.3653, 0.6823, 0.9629], ["Al", 0.6232, 0.4045, 0.8863], ["O", 0.8083, 0.0067, 0.6888], ["O", 0.6865, 0.3209, 0.9645], ["O", 0.25, 0.0452, 0.7458], ["O", 0.9324, 0.8355, 0.8384], ["O", 0.9177, 0.4564, 0.7535], ["O", 0.1901, 0.835, 0.6429], ["O", 0.5811, 0.2803, 0.7424], ["O", 0.0597, 0.7477, 0.7457], ["O", 0.7825, 0.1955, 0.7103], ["O", 0.2787, 0.9403, 0.6992], ["O", 0.3649, 0.559, 0.6944], ["Ta", 0.4999, 0.1644, 0.8303], ["Ta", 0.3376, 0.9963, 0.9371], ["O", 0.6907, 0.256, 0.8202], ["O", 0.437, 0.1874, 0.9197], ["O", 0.0718, 0.3181, 0.6987], ["O", 0.4161, 0.9829, 0.8508], ["Ta", 0.3136, 0.8273, 0.6727], ["Al", 0.0191, 0.1794, 0.9395], ["Al", 0.4163, 0.152, 0.7237], ["O", 0.9352, 0.341, 0.8555], ["O", 0.6211, 0.7787, 0.9171], ["O", 0.6565, 0.3246, 0.6428], ["O", 0.1584, 0.6459, 0.6885], ["Ta", 0.6637, 0.0663, 0.6771], ["O", 0.3201, 0.6656, 0.6446], ["O", 0.3665, 0.1462, 0.8024], ["O", 0.791, 0.1532, 0.6443], ["Ta", 0.0492, 0.2802, 0.8741], ["O", 0.9333, 0.1275, 0.7489], ["O", 0.6647, 0.8688, 0.7444], ["O", 0.753, 0.5422, 0.8632], ["O", 0.8216, 0.71, 0.9623], ["O", 0.8894, 0.0325, 0.9163], ["O", 0.8901, 0.7774, 0.9033]]}, "definitions": "The barrier for holes is the channel's valence edge less the insulator's, and that for electrons is the insulator's conduction edge less the channel's. By our own rule, the glass's valence edge passes over one filled level for every 20 anions, which in oxides usually puts it 0.2 to 0.7 eV under the highest, and with nitrogen can put it further. Its conduction edge passes over up to as many empty levels that are spread over fewer than ten atoms.", "notes_on_the_results": {"known_limit": "Against 12 measured cases on GaN and SiC, ten of this method's conduction edges were within about 0.8 eV, as often high as low. MgO's was about 3 eV too low, and that of an oxide of Al and Ti 1.5 eV too high. So a change in the barrier for electrons between insulators was no better than predicting none. "}, "run_times": ["r²SCAN and HSE06 on the channel's crystal (8 atoms): 8 s on 16 vCPUs (Intel Xeon).", "melt, quench and vibrations of the glass with PET-MAD, 6 runs (105 atoms): 1,544 to 1,998 s each on 4 vCPUs (AMD EPYC, Intel Xeon).", "r²SCAN relaxation of the glass in the DFT code, 6 runs (105 atoms): 143 to 488 s each on 16 vCPUs (AMD EPYC).", "levels of the glass in the DFT code, once with HSE06 and twice with dielectric-dependent PBE0, 6 runs (105 atoms): 181 to 343 s each on 16 vCPUs (AMD EPYC).", "melt and quench of the insulator on the channel with PET-MAD, 10 runs (273 atoms): 668 to 1,260 s each on 16 vCPUs (AMD EPYC, Intel Xeon).", "r²SCAN relaxation of the stack in the DFT code, 10 runs (369 atoms): 158 to 408 s each on 16 vCPUs (AMD EPYC, Intel Xeon)."]}